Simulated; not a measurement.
{"material": "amorphous In₇₂Sn₂₈ oxide", "family": "amorphous oxide semiconductors", "design": {"base": "In", "second": "Sn", "second_percent": 28, "third": null, "third_percent": 0, "fourth": null, "fourth_percent": 0}, "nominal_atomic_percent": {"In": 27.27, "O": 62.12, "Sn": 10.61}, "method": "One cell of this glass, which learned potentials quenched from the melt and DFT then relaxed. One cell's values scatter about the glass's. Springs kept the hot anions from pairing. So fast a quench leaves more disorder than a real glass has, and the composition may really crystallise or unmix. VASP then calculated the cells in r²SCAN+rVV10 at one k-point, without spin. A cell counts as relaxed if no force is over 0.15 eV/Å. A learned potential proposes how the ions follow a strain or a field, and directions in which it slides are pinned. That can leave one cell's modulus a fifth too high. The moduli are Voigt's averages, an upper bound. Neighbours are counted within 1.32 times the cation's usual distance to its three nearest anions, and their means are over the cations. The mean bond length averages each kind of bond's median. The formation energy is from the elements' crystals and molecules, whose runs had their own cutoff and k-meshes, with no correction. The electrons' responses are plain r²SCAN's. The spectrum is of independent electrons on a finer mesh, with the empty bands raised by HSE06's shift. Tauc's line is fitted where α is 30,000 to 200,000 per cm, and no gap is given where it ends well below the cells' lowest transitions. The index is at 633 nm, from ε∞ in a finite field, with that spectrum's dispersion.", "check_against_measurements": {"summary": "Against measurements on dense films and bulk glasses of oxides and oxynitrides, this method's mean error, and its root-mean-square error in a change, were: density 1% low and 5% (45 cases); Young's modulus 18% low and 21% (29 cases); index 1% high and 3% (34 cases); dielectric constant κ 3% low and 37% (76 cases); Tauc gap 13% low and 23% (31 cases, and 1 with no value). Over amorphous materials of all sorts, they were 1% high and 2% for 50 bond lengths, and 1% high and 13% for 53 coordination numbers. No formation energy or thermal conductivity was compared.", "properties": {"density": {"bar": "met", "least_change_taken_as_resolved": "12%"}, "Young's modulus": {"bar": "missed, with an error in a change of 21% (23% among films), against a bar of 11% and 64% for predicting no change", "least_change_taken_as_resolved": "26%"}, "refractive index": {"bar": "missed, with an error in a change of 4.1% among films, against a bar of 3.5% and 19% for predicting no change", "least_change_taken_as_resolved": "7%"}, "dielectric constant κ": {"bar": "missed, with an error in a change of 37% (45% among films), against a bar of 15% and 90% for predicting no change", "least_change_taken_as_resolved": "57%"}, "mean bond length": {"bar": "missed, with an error in a change of 2.7% among films, against a bar of 2% and 22% for predicting no change", "least_change_taken_as_resolved": "4%"}, "mean coordination number": {"bar": "missed, with an error in a change of 13% (15% among films), against a bar of 10% and 69% for predicting no change", "least_change_taken_as_resolved": "17%"}}}, "atoms_in_the_cell": {"In": 28, "O": 62, "Sn": 10}, "density_g_per_cm3": 6.617, "youngs_modulus_gpa": 105.853, "mean_coordination": 5.553, "mean_bond_length_angstrom": 2.125, "formation_energy_ev_per_atom": -1.753, "bulk_modulus_gpa": 109.958, "shear_modulus_gpa": 39.51, "failures": [], "structure_from_the_learned_potential": {"cubic_cell_side_angstrom": 11.077, "positions_angstrom": {"In": [[9.674, 9.458, 6.123], [6.836, 9.49, 10.762], [4.115, 10.728, 8.487], [4.393, 7.054, 10.303], [6.922, 3.792, 6.706], [6.501, 2.172, 2.863], [9.611, 1.962, 7.097], [1.416, 7.265, 5.421], [7.434, 7.078, 5.007], [4.071, 7.327, 7.097], [7.479, 7.82, 8.102], [9.087, 4.685, 1.961], [1.853, 2.163, 6.194], [4.363, 3.685, 8.681], [8.014, 4.395, 9.819], [0.334, 10.522, 1.795], [7.048, 11.056, 6.089], [3.708, 10.282, 5.253], [0.376, 4.417, 4.36], [6.946, 6.865, 1.665], [7.697, 10.159, 2.993], [4.106, 10.426, 1.334], [2.175, 1.774, 2.964], [1.711, 7.434, 0.806], [9.311, 10.421, 9.273], [9.535, 1.712, 3.871], [9.522, 5.54, 7.026], [9.031, 1.628, 0.259]], "O": [[9.601, 9.412, 2.304], [2.546, 10.184, 7.052], [2.315, 0.234, 1.573], [1.142, 8.645, 2.341], [4.971, 3.671, 6.037], [8.189, 3.337, 3.272], [8.025, 5.135, 5.602], [8.821, 6.293, 8.936], [4.982, 10.588, 10.478], [0.222, 1.071, 3.063], [1.472, 2.839, 10.246], [2.109, 10.839, 9.597], [10.648, 2.815, 5.35], [3.718, 8.188, 1.095], [8.243, 5.834, 0.408], [10.791, 6.557, 1.084], [8.437, 0.923, 2.171], [6.059, 7.214, 6.695], [0.583, 1.382, 7.535], [6.629, 8.934, 1.638], [9.845, 3.635, 0.109], [7.574, 0.28, 10.4], [11.023, 8.63, 4.817], [5.279, 5.896, 0.747], [5.918, 6.888, 3.53], [8.703, 6.633, 3.092], [5.392, 1.09, 1.462], [0.726, 8.226, 10.193], [0.609, 6.326, 3.756], [9.308, 0.378, 5.551], [3.617, 5.779, 8.761], [4.412, 9.718, 3.287], [2.346, 3.38, 1.709], [3.419, 5.851, 3.082], [7.286, 2.853, 0.023], [7.991, 9.865, 7.699], [8.855, 8.665, 10.293], [3.616, 8.525, 8.89], [2.44, 5.54, 0.362], [10.7, 0.219, 11.065], [0.404, 5.339, 6.432], [6.564, 0.534, 4.114], [2.483, 3.528, 7.714], [10.775, 9.666, 7.967], [0.372, 5.462, 9.62], [3.044, 5.79, 6.001], [8.98, 3.799, 7.972], [2.238, 3.484, 4.535], [10.976, 3.986, 2.377], [9.737, 1.393, 9.163], [6.296, 4.474, 8.594], [2.851, 0.997, 4.794], [3.337, 8.167, 5.064], [4.526, 3.304, 10.81], [1.636, 7.389, 7.511], [5.202, 10.335, 6.7], [8.965, 7.493, 6.555], [7.802, 9.187, 4.834], [4.939, 1.611, 8.771], [6.247, 7.797, 9.779], [7.512, 1.85, 6.825], [4.927, 3.648, 3.005]], "Sn": [[1.696, 5.356, 8.05], [3.954, 4.567, 4.633], [1.555, 9.164, 8.525], [10.453, 7.753, 3.012], [4.147, 7.745, 3.18], [3.991, 4.447, 1.328], [0.723, 1.213, 9.548], [10.072, 7.027, 10.328], [0.796, 4.162, 0.458], [5.76, 1.593, 10.624]]}}, "structure_relaxed_by_dft": {"cubic_cell_side_angstrom": 11.062, "positions_angstrom": {"In": [[9.652, 9.442, 6.116], [6.812, 9.48, 10.72], [4.098, 10.724, 8.474], [4.378, 7.031, 10.289], [6.917, 3.779, 6.696], [6.497, 2.173, 2.858], [9.6, 1.953, 7.094], [1.415, 7.265, 5.414], [7.425, 7.059, 4.987], [4.073, 7.33, 7.087], [7.467, 7.794, 8.083], [9.076, 4.684, 1.965], [1.838, 2.151, 6.179], [4.36, 3.683, 8.64], [8.02, 4.381, 9.804], [0.346, 10.506, 1.797], [7.03, 11.036, 6.083], [3.712, 10.269, 5.237], [0.386, 4.406, 4.353], [6.935, 6.868, 1.655], [7.675, 10.147, 2.985], [4.111, 10.408, 1.327], [2.194, 1.774, 2.96], [1.706, 7.43, 0.807], [9.297, 10.405, 9.272], [9.534, 1.706, 3.867], [9.516, 5.529, 7.005], [9.02, 1.628, 0.267]], "O": [[9.589, 9.407, 2.302], [2.532, 10.165, 7.03], [2.321, 0.232, 1.568], [1.155, 8.634, 2.355], [4.955, 3.667, 6.054], [8.188, 3.334, 3.274], [8.013, 5.118, 5.581], [8.819, 6.287, 8.918], [4.968, 10.578, 10.454], [0.233, 1.078, 3.052], [1.463, 2.845, 10.215], [2.11, 10.825, 9.585], [10.657, 2.794, 5.351], [3.716, 8.176, 1.084], [8.24, 5.837, 0.401], [10.772, 6.561, 1.098], [8.42, 0.923, 2.171], [6.055, 7.173, 6.674], [0.582, 1.37, 7.533], [6.607, 8.934, 1.62], [9.833, 3.632, 0.106], [7.555, 0.294, 10.391], [11.005, 8.625, 4.812], [5.285, 5.885, 0.748], [5.903, 6.878, 3.521], [8.683, 6.632, 3.09], [5.379, 1.097, 1.46], [0.713, 8.22, 10.183], [0.599, 6.318, 3.754], [9.291, 0.375, 5.543], [3.611, 5.765, 8.746], [4.428, 9.708, 3.279], [2.347, 3.368, 1.692], [3.41, 5.842, 3.07], [7.271, 2.861, 0.042], [7.968, 9.844, 7.705], [8.84, 8.658, 10.308], [3.603, 8.512, 8.881], [2.443, 5.541, 0.356], [10.693, 0.216, 11.057], [0.411, 5.312, 6.422], [6.542, 0.539, 4.115], [2.469, 3.517, 7.696], [10.752, 9.647, 7.96], [0.37, 5.457, 9.625], [3.044, 5.795, 5.991], [8.986, 3.791, 7.962], [2.249, 3.483, 4.526], [10.967, 3.981, 2.371], [9.712, 1.398, 9.162], [6.3, 4.462, 8.588], [2.861, 0.996, 4.788], [3.333, 8.162, 5.051], [4.511, 3.304, 10.784], [1.602, 7.372, 7.51], [5.194, 10.304, 6.702], [8.954, 7.478, 6.535], [7.778, 9.171, 4.824], [4.934, 1.612, 8.748], [6.224, 7.778, 9.75], [7.497, 1.837, 6.833], [4.926, 3.645, 3.012]], "Sn": [[1.688, 5.343, 8.049], [3.954, 4.571, 4.635], [1.551, 9.147, 8.513], [10.437, 7.748, 3.011], [4.133, 7.737, 3.169], [3.992, 4.441, 1.327], [0.72, 1.208, 9.538], [10.046, 7.019, 10.329], [0.802, 4.16, 0.458], [5.749, 1.603, 10.607]]}}, "run_times": ["melt and quench on the learned potential PET-MAD-S 1.6 (with VASP's single points, to correct its pressure), 6 runs (100 to 103 atoms): 4,121 to 7,848 s each on 16 vCPUs (AMD EPYC).", "r²SCAN+rVV10 relaxation in VASP, 6 runs (100 to 103 atoms): 450 to 2,559 s each on 16 vCPUs (AMD EPYC, Intel Xeon).", "r²SCAN response to a field in VASP, 4 runs (103 atoms): 1,861 to 4,417 s each on 16 vCPUs (AMD EPYC).", "r²SCAN+rVV10 force constants in VASP, 4 runs (103 atoms): 768 to 1,639 s each on 16 vCPUs (AMD EPYC, Intel Xeon).", "r²SCAN+rVV10 elastic constants in VASP, 6 runs (100 to 103 atoms): 1,347 to 2,356 s each on 16 vCPUs (AMD EPYC).", "HSE06 levels in VASP, 4 runs (103 atoms): 228 to 544 s each on 16 vCPUs (AMD EPYC, Intel Xeon).", "r²SCAN optical spectrum in VASP, 4 runs (103 atoms): 1,130 to 2,513 s each on 16 vCPUs (AMD EPYC, Intel Xeon)."]}